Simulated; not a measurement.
{"formula": "MnO(SO4)", "space_group": "Pnma", "property": "magnetic ground state among collinear orders", "method": {"name": "r²SCAN+U (U = 1.7 eV on Mn)", "program": "dft", "known_error": "On oxides and halides with a U in our tests, it told rightly whether a magnet has a net moment or is an antiferromagnet in 158 of 184, missed measured ordered moments by 0.3 μB on average, and gave an order to 10 of 11 that really have none. Its competing phases and elements may have used any of our builds. Put on one zero, their energies agreed within 0.13 meV per atom in nine of ten, but about one magnetic run in fifty ended in another state."}, "notes": ["The moments are spins alone, and a site's is that within a sphere whose radius is about 0.4 of its atom's shortest bond.", "In our tests on oxides, the gap in r²SCAN with a U missed measured ones by 0.5 eV on average, and was about as often too wide as too narrow."], "caution": "Some of these results are doubtful; see the notes after them.", "values": {"magnetic_order": "antiferromagnetic", "kind_of_order_is_decided_in_this_method": true, "net_moment_μB_per_formula_unit": 0.0, "site_moments_μB": {"Mn": [2.25, -2.25]}, "list_of_orders": [{"order": "spins opposed in all of the Mn–Mn pairs at 3.43 Å, half at 4.98 Å and none at 7.14 Å", "energy_meV_per_magnetic_atom": -69}, {"order": "the ground state's order (spins opposed in all of the Mn–Mn pairs at 3.43 Å, half at 4.98 Å and all at 7.14 Å)", "energy_meV_per_magnetic_atom": -69}, {"order": "spins opposed in all of the Mn–Mn pairs at 3.43 Å, all at 4.98 Å and none at 7.14 Å", "energy_meV_per_magnetic_atom": -68}, {"order": "spins opposed in all of the Mn–Mn pairs at 3.43 Å, none at 4.98 Å and none at 7.14 Å", "energy_meV_per_magnetic_atom": -67}, {"order": "parallel spins", "energy_meV_per_magnetic_atom": 0}]}, "structure": {"cell": {"a": 6.864, "b": 6.19, "c": 7.143}, "sites": [["Mn", "4c", 0.126, 0.25, 0.245], ["S", "4c", 0.3723, 0.25, 0.6268], ["O", "4c", 0.0554, 0.25, 0.9858], ["O", "4c", 0.196, 0.25, 0.5097], ["O", "4c", 0.3758, 0.25, 0.1827], ["O", "8d", 0.1252, 0.5639, 0.2546]], "relaxed_in": "r²SCAN+U (U = 1.7 eV on Mn)", "starting_structure": "a guess, made by putting other elements into another crystal's structure, and relaxing or resizing it with learned potentials"}, "ground_state": {"method": "r²SCAN+U", "program": "dft", "energy_above_hull_meV_per_atom": 118}, "notes_on_the_results": {"notes": ["By their coarse meshes of k-points, the list's energies can be several meV off.", "Another structure of this formula, one from the Materials Project in space group P-1, lies 23 meV per atom below the crystal.", "Another structure of this formula, one from the Materials Project in space group C2/c, lies 13 meV per atom below the crystal.", "Spins are opposed in all of the Mn–Mn pairs at 3.43 Å. The pairs that O bridges at over 140° are Mn–O–Mn at 3.43 Å (149°), all opposed.", "This is the lowest state found from 24 collinear starts. The list's distances and energies, per Mn, are from rougher runs with fewer k-points, on one structure close to the final one. With the two compared states relaxed and with the full k-points, this state lies 2.4 meV per Mn below parallel spins. The order that is lowest in the list ends 0.1 meV per Mn above this one. In rougher runs, whose k-points may differ, another magnetic order lies only 2.7 meV per Mn above the one that is given, and has a gap in r²SCAN+U that is about 0.3 eV narrower. The list leaves out further states, from −25 up. In the list, the state at 0 is a metal."]}}